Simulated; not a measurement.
{"formula": "CsVSeS2", "space_group": "P-1", "property": "electric field gradients and quadrupole couplings", "method": {"name": "r²SCAN+rVV10", "program": "dft", "known_error": "In our tests on 74 crystals, none a known magnet or with a U, 83 quadrupole couplings lay typically 10% from the measured ones, but small ones can be far off, and in four salts with nearly degenerate d orbitals Fe's Mössbauer splittings were mostly 1.6 to 3 times too large."}, "notes": ["The gradients are for atoms at rest. Vzz is the tensor's principal value of largest size. A coupling is the size of eQVzz/h, for the isotope's tabulated quadrupole moment Q (Stone, IAEA, INDC(NDS)-0833, 2021). A site's number counts its element's sites in the structure's order.", "The gradients are those of the magnetic state, whose order, uneven filling of the orbitals or slight distortion can give a site a gradient or an asymmetry that the structure's symmetry forbids. Where it makes a site's atoms differ, the largest is given. An NQR line leaves out the hyperfine field of that order, which would split it.", "The remaining notes are on the crystal's structure and ground state.", "Without a U, the gap in r²SCAN+rVV10 of a compound with moments on an open d shell can be several times too narrow.", "r²SCAN+rVV10 can choose the wrong magnetic order, or give one to a crystal that really has none."], "caution": "Some of these results are doubtful; see the notes after them.", "structure": {"cell": {"a": 5.884, "b": 7.304, "c": 8.28, "alpha": 122.87, "beta": 94.76, "gamma": 104.62}, "sites": [["Cs", "2i", 0.2738, 0.2925, 0.1159], ["V", "2i", 0.2307, 0.9462, 0.5062], ["Se", "2i", 0.1897, 0.6684, 0.5949], ["S", "2i", 0.1659, 0.2751, 0.6906], ["S", "2i", 0.3864, 0.9033, 0.2589]], "relaxed_in": "r²SCAN+rVV10", "starting_structure": "a guess, made by putting other elements into another crystal's structure, and relaxing or resizing it with learned potentials"}, "values": {"sites": {"Cs": {"Vzz_1e21_V_per_m2": -5.29, "asymmetry": 0.84, "isotope": "133Cs", "quadrupole_coupling_size_MHz": 0.438, "highest_NQR_line_MHz": 0.087}, "V": {"Vzz_1e21_V_per_m2": -5.13, "asymmetry": 0.3, "Vzz_axis": "at 70° to its shortest bond (to S)", "isotope": "51V", "quadrupole_coupling_size_MHz": 6.45, "highest_NQR_line_MHz": 1.37}, "Se": {"Vzz_1e21_V_per_m2": 46.5, "asymmetry": 0.23}, "S1": {"Vzz_1e21_V_per_m2": 3.33, "asymmetry": 0.22, "isotope": "33S", "quadrupole_coupling_size_MHz": 5.59, "highest_NQR_line_MHz": 2.82}, "S2": {"Vzz_1e21_V_per_m2": 4.31, "asymmetry": 0.21, "isotope": "33S", "quadrupole_coupling_size_MHz": 7.23, "highest_NQR_line_MHz": 3.64}}}, "ground_state": {"method": "r²SCAN+rVV10", "program": "dft", "energy_above_hull_meV_per_atom": 4, "magnetic_order": "antiferromagnetic"}, "notes_on_the_results": {"notes": ["By Löwdin's projections, V's d orbitals hold 3.73 electrons, and dxy + dx²−y² − (dxz + dyz)/2 − dz² is −0.25, with z along the axis of Vzz. These counts move charge from anions to cations, so they compare only between sites with like neighbours, and to about 0.03 electron. A positive imbalance makes Vzz more positive, but uneven p orbitals, which aren't counted, often outweigh it.", "Where the asymmetry is near 1, Vzz's sign and axis say little.", "The remaining notes are on the crystal's structure and ground state.", "The crystal's relaxation moved far from the starting structure."]}, "run_times": {"this_property": ["r²SCAN+rVV10 single point with electric field gradients (20 atoms, 90 k-points, spin-polarised): 60 s on 16 vCPUs (Intel Xeon).", "r²SCAN+rVV10 single point (20 atoms, 90 k-points, spin-polarised): 97 s on 16 vCPUs (Intel Xeon).", "Together these used 42 vCPU-minutes."]}}